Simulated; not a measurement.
{"formula": "WO(AsO4)", "space_group": "C2/c", "property": "electric field gradients and quadrupole couplings", "method": {"name": "r²SCAN+U (U = 3 eV on W)", "program": "dft", "known_error": "In our tests on 74 crystals, none a known magnet or with a U, 83 quadrupole couplings lay typically 10% from the measured ones, but small ones can be far off, and in four salts with nearly degenerate d orbitals Fe's Mössbauer splittings were mostly 1.6 to 3 times too large."}, "notes": ["The gradients are for atoms at rest. Vzz is the tensor's principal value of largest size. A coupling is the size of eQVzz/h, for the isotope's tabulated quadrupole moment Q (Stone, IAEA, INDC(NDS)-0833, 2021). A site's number counts its element's sites in the structure's order.", "Spin–orbit coupling is left out, which can move the gradients at and beside W. In our tests it moved some heavy elements' by next to nothing, and Bi's in Bi₂Se₃ by over half.", "We haven't compared a gradient at W with measurement, so the known error doesn't cover it.", "The gradients are those of the magnetic state, whose order, uneven filling of the orbitals or slight distortion can give a site a gradient or an asymmetry that the structure's symmetry forbids. Where it makes a site's atoms differ, the largest is given. An NQR line leaves out the hyperfine field of that order, which would split it.", "The remaining notes are on the crystal's structure and ground state.", "The gap in r²SCAN+U may be too narrow, but a U on Mo or W can also open a gap in a crystal that is really a metal.", "The magnetic orders were compared without spin–orbit coupling, which is strong on W, and can change which is lowest.", "r²SCAN+U can choose the wrong magnetic order, or give one to a crystal that really has none.", "A U can give moments to a compound with one d electron that really has none, as it does the metal SrVO₃, and VO₂, whose ions really pair."], "caution": "Some of these results are doubtful; see the notes after them.", "structure": {"cell": {"a": 7.655, "b": 7.488, "c": 7.416, "beta": 120.37}, "sites": [["W", "4a", 0, 0, 0], ["As", "4e", 0, 0.3862, 0.25], ["O", "4e", 0, 0.9478, 0.25], ["O", "8f", 0.0261, 0.259, 0.4499], ["O", "8f", 0.1996, 0.4749, 0.8403]], "relaxed_in": "r²SCAN+U (U = 3 eV on W)", "starting_structure": "a calculated one from the Alexandria database"}, "values": {"sites": {"W": {"Vzz_1e21_V_per_m2": -11.4, "asymmetry": 0.54}, "As": {"Vzz_1e21_V_per_m2": 3.28, "asymmetry": 0.97, "Vzz_axis": "along c", "isotope": "75As", "quadrupole_coupling_size_MHz": 24.6, "highest_NQR_line_MHz": 14.1}, "O1": {"Vzz_1e21_V_per_m2": 2.17, "asymmetry": 0.83, "isotope": "17O", "quadrupole_coupling_size_MHz": 1.34, "highest_NQR_line_MHz": 0.365}, "O2": {"Vzz_1e21_V_per_m2": 13.7, "asymmetry": 0.32, "isotope": "17O", "quadrupole_coupling_size_MHz": 8.45, "highest_NQR_line_MHz": 2.49}, "O3": {"Vzz_1e21_V_per_m2": 13.8, "asymmetry": 0.07, "isotope": "17O", "quadrupole_coupling_size_MHz": 8.51, "highest_NQR_line_MHz": 2.55}}}, "ground_state": {"method": "r²SCAN+U", "program": "dft", "energy_above_hull_meV_per_atom": 88, "magnetic_order": "antiferromagnetic"}, "notes_on_the_results": {"notes": ["By Löwdin's projections, As's p orbital along the axis of Vzz holds 0.64 electrons, and the two across it 0.65 each on average. These counts move charge from anions to cations, so they compare only between sites with like neighbours, and to about 0.03 electron. In our tests an imbalance of under 0.2 electron followed the gradient poorly.", "Where the asymmetry is near 1, Vzz's sign and axis say little.", "The remaining notes are on the crystal's structure and ground state.", "The electrons with a U may settle in several states, and this is the lowest that a search found in this cell."]}, "run_times": {"this_property": ["r²SCAN+U single point with electric field gradients (14 atoms, 200 k-points, spin-polarised): 26 s on 16 vCPUs (AMD EPYC).", "r²SCAN+U single point (14 atoms, 200 k-points, spin-polarised): 34 s on 16 vCPUs (AMD EPYC).", "Together these used 16 vCPU-minutes."]}}